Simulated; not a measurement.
{"formula": "Cs2Th(NO3)6", "space_group": "P2_1/c", "property": "phonon spectrum", "method": {"name": "harmonic phonons by finite displacements in r²SCAN", "program": "The DFT code for the forces and phonopy 4.13 for the interpolation, with our own scripts for the force constants and sums", "known_error": "In our tests of r²SCAN on insulators without moments, the highest optical frequency at Γ, without any longitudinal shift, was typically 1.3% from the measured one (91 crystals) and the entropy at 298 K 1.2% (62), with nine in ten within about 6 and 4%, but one soft polar mode was 30% too low."}, "notes": ["The force constants are from frozen waves at 8 distinct wavevectors, on a superlattice that is at least 14 Å across.", "The LO–TO splitting is from Born charges and ε∞ found by perturbation theory with r²SCAN.", "The optical frequencies at Γ are without the shift of the longitudinal modes.", "The sums over the modes are given whether or not the crystal survives to each temperature, and leave out anharmonicity and thermal expansion.", "An instability between the calculated wavevectors could be missed, as could a weak one to a uniform strain.", "The Debye temperature is that of a Debye spectrum with the same mean frequency, and can lie far from the usual one, which rests on the sound waves.", "Wavevectors q are in the reciprocal axes of the conventional cell.", "The vibrations are calculated without spin–orbit coupling, which can shift them with such heavy atoms.", "The remaining notes are on the crystal's structure and ground state.", "The gap in r²SCAN is typically 20 to 30% too narrow, by our tests."], "caution": "Some of these results are doubtful; see the notes after them.", "values": {"has_imaginary_modes": null, "highest_frequency_cm-1": 1595, "optical_frequencies_at_gamma_cm-1": [24, 30, 34, 35, 37, 40, 40, 47, 48, 52, 55, 56, 58, 58, 62, 63, 64, 65, 68, 69, 75, 81, 81, 83, 84, 86, 91, 92, 94, 98, 98, 100, 101, 105, 105, 115, 123, 126, 130, 138, 138, 138, 139, 141, 141, 143, 150, 151, 156, 174, 178, 181, 181, 182, 183, 185, 185, 186, 186, 188, 189, 190, 191, 191, 192, 194, 195, 196, 197, 198, 200, 205, 206, 215, 216, 218, 218, 220, 221, 221, 224, 226, 229, 230, 245, 250, 250, 712, 712, 713, 713, 714, 714, 715, 715, 715, 715, 716, 717, 747, 747, 748, 748, 748, 750, 752, 752, 752, 752, 761, 761, 810, 810, 810, 810, 811, 811, 811, 811, 812, 813, 813, 813, 1057, 1058, 1058, 1059, 1060, 1060, 1060, 1061, 1062, 1062, 1064, 1065, 1281, 1285, 1290, 1290, 1295, 1299, 1300, 1301, 1305, 1307, 1313, 1314, 1529, 1532, 1533, 1533, 1535, 1536, 1544, 1562, 1563, 1568, 1584, 1590], "highest_longitudinal_frequency_at_gamma_cm-1": 1591, "frequencies_at_zone_boundary_cm-1": {"q = (0, 0, 1/2)": [14, 14, 19, 19, 27, 27, 35, 35, 43, 43, 47, 47, 53, 53, 56, 56, 60, 60, 64, 64, 69, 69, 70, 70, 82, 82, 86, 86, 89, 89, 94, 94, 97, 97, 102, 102, 104, 104, 120, 120, 126, 126, 138, 138, 139, 139, 141, 141, 146, 146, 154, 154, 178, 178, 181, 181, 183, 183, 185, 185, 187, 187, 188, 188, 190, 190, 192, 192, 195, 195, 197, 197, 198, 198, 206, 206, 216, 216, 218, 218, 220, 220, 224, 224, 229, 229, 246, 246, 250, 250, 712, 712, 713, 713, 714, 714, 715, 715, 715, 715, 716, 716, 748, 748, 748, 748, 750, 750, 752, 752, 752, 752, 761, 761, 810, 810, 810, 810, 811, 811, 811, 811, 813, 813, 814, 814, 1058, 1058, 1058, 1058, 1060, 1060, 1061, 1061, 1063, 1063, 1064, 1064, 1283, 1283, 1291, 1291, 1300, 1300, 1302, 1302, 1311, 1311, 1317, 1317, 1531, 1531, 1534, 1534, 1535, 1535, 1562, 1562, 1572, 1572, 1588, 1588], "q = (1/2, 0, 0)": [20, 22, 26, 33, 33, 34, 37, 39, 40, 43, 48, 51, 52, 55, 55, 56, 58, 59, 61, 62, 62, 65, 77, 78, 79, 82, 86, 86, 86, 87, 91, 94, 98, 98, 100, 101, 102, 103, 116, 116, 123, 123, 138, 139, 139, 140, 142, 144, 151, 152, 152, 153, 175, 178, 180, 182, 183, 183, 184, 184, 185, 186, 187, 188, 191, 191, 191, 192, 196, 197, 198, 198, 199, 199, 205, 206, 215, 215, 218, 219, 219, 220, 221, 222, 227, 230, 245, 249, 250, 250, 712, 712, 713, 713, 714, 714, 714, 715, 715, 715, 717, 717, 747, 747, 748, 748, 750, 750, 752, 752, 752, 753, 761, 761, 810, 810, 810, 810, 811, 811, 811, 812, 812, 812, 813, 813, 1057, 1058, 1058, 1059, 1060, 1061, 1061, 1062, 1062, 1063, 1064, 1064, 1282, 1285, 1288, 1292, 1294, 1298, 1303, 1305, 1307, 1310, 1318, 1323, 1527, 1533, 1536, 1536, 1540, 1544, 1559, 1560, 1574, 1577, 1578, 1585], "q = (1/2, 1/2, 1/2)": [23, 23, 28, 28, 31, 31, 39, 39, 42, 42, 48, 48, 51, 51, 57, 57, 58, 58, 62, 62, 66, 66, 74, 74, 76, 76, 80, 80, 88, 88, 94, 94, 97, 97, 101, 101, 103, 103, 118, 118, 123, 123, 137, 137, 139, 139, 141, 141, 148, 148, 152, 152, 179, 179, 183, 183, 184, 184, 186, 186, 187, 187, 189, 189, 191, 191, 192, 192, 195, 195, 199, 199, 202, 202, 203, 203, 213, 213, 216, 216, 222, 222, 224, 224, 228, 228, 234, 234, 249, 249, 712, 712, 713, 713, 714, 714, 714, 714, 715, 715, 717, 717, 747, 747, 748, 748, 749, 749, 752, 752, 753, 753, 761, 761, 810, 810, 810, 810, 811, 811, 811, 811, 812, 812, 812, 812, 1058, 1058, 1059, 1059, 1061, 1061, 1062, 1062, 1062, 1062, 1064, 1064, 1289, 1289, 1289, 1289, 1297, 1297, 1302, 1302, 1308, 1308, 1315, 1315, 1534, 1534, 1537, 1537, 1544, 1544, 1562, 1562, 1570, 1570, 1585, 1585], "q = (1/2, 1/2, 0)": [23, 23, 30, 30, 33, 33, 34, 34, 44, 44, 48, 48, 51, 51, 56, 56, 58, 58, 61, 61, 65, 65, 74, 74, 79, 79, 82, 82, 87, 87, 92, 92, 99, 99, 101, 101, 102, 102, 120, 120, 121, 121, 137, 137, 138, 138, 145, 145, 148, 148, 150, 150, 179, 179, 183, 183, 184, 184, 186, 186, 187, 187, 189, 189, 191, 191, 193, 193, 194, 194, 199, 199, 202, 202, 204, 204, 213, 213, 216, 216, 222, 222, 225, 225, 229, 229, 233, 233, 249, 249, 712, 712, 713, 713, 714, 714, 714, 714, 715, 715, 717, 717, 748, 748, 748, 748, 748, 748, 752, 752, 753, 753, 761, 761, 810, 810, 810, 810, 811, 811, 811, 811, 812, 812, 813, 813, 1058, 1058, 1059, 1059, 1061, 1061, 1061, 1061, 1062, 1062, 1064, 1064, 1289, 1289, 1289, 1289, 1297, 1297, 1302, 1302, 1308, 1308, 1314, 1314, 1534, 1534, 1540, 1540, 1541, 1541, 1561, 1561, 1570, 1570, 1585, 1585], "q = (1/2, 0, 1/2)": [24, 24, 27, 27, 34, 34, 39, 39, 42, 42, 47, 47, 53, 53, 56, 56, 60, 60, 63, 63, 65, 65, 75, 75, 83, 83, 84, 84, 88, 88, 93, 93, 98, 98, 100, 100, 103, 103, 118, 118, 122, 122, 138, 138, 140, 140, 146, 146, 148, 148, 152, 152, 177, 177, 182, 182, 183, 183, 184, 184, 185, 185, 188, 188, 190, 190, 192, 192, 196, 196, 198, 198, 198, 198, 206, 206, 215, 215, 218, 218, 219, 219, 222, 222, 231, 231, 245, 245, 249, 249, 712, 712, 713, 713, 714, 714, 715, 715, 715, 715, 717, 717, 747, 747, 748, 748, 750, 750, 752, 752, 752, 752, 761, 761, 810, 810, 810, 810, 811, 811, 812, 812, 812, 812, 813, 813, 1058, 1058, 1059, 1059, 1060, 1060, 1062, 1062, 1062, 1062, 1064, 1064, 1284, 1284, 1291, 1291, 1294, 1294, 1305, 1305, 1310, 1310, 1320, 1320, 1531, 1531, 1536, 1536, 1541, 1541, 1561, 1561, 1575, 1575, 1582, 1582], "q = (0, 1/2, 0)": [24, 24, 29, 29, 32, 32, 42, 42, 44, 44, 49, 49, 51, 51, 56, 56, 57, 57, 60, 60, 62, 62, 70, 70, 80, 80, 85, 85, 88, 88, 93, 93, 95, 95, 101, 101, 104, 104, 118, 118, 128, 128, 137, 137, 139, 139, 140, 140, 146, 146, 151, 151, 180, 180, 182, 182, 183, 183, 187, 187, 187, 187, 190, 190, 192, 192, 193, 193, 194, 194, 199, 199, 200, 200, 203, 203, 214, 214, 216, 216, 222, 222, 225, 225, 228, 228, 237, 237, 250, 250, 712, 712, 713, 713, 714, 714, 715, 715, 715, 715, 716, 716, 748, 748, 748, 748, 750, 750, 752, 752, 752, 752, 761, 761, 810, 810, 810, 810, 811, 811, 811, 811, 812, 812, 813, 813, 1058, 1058, 1058, 1058, 1061, 1061, 1062, 1062, 1062, 1062, 1065, 1065, 1288, 1288, 1290, 1290, 1294, 1294, 1300, 1300, 1310, 1310, 1316, 1316, 1529, 1529, 1540, 1540, 1543, 1543, 1551, 1551, 1571, 1571, 1595, 1595], "q = (0, 1/2, 1/2)": [26, 26, 30, 30, 35, 35, 39, 39, 41, 41, 47, 47, 51, 51, 55, 55, 59, 59, 62, 62, 63, 63, 71, 71, 78, 78, 85, 85, 91, 91, 93, 93, 95, 95, 101, 101, 104, 104, 121, 121, 125, 125, 138, 138, 139, 139, 140, 140, 145, 145, 151, 151, 180, 180, 182, 182, 183, 183, 186, 186, 188, 188, 190, 190, 191, 191, 193, 193, 195, 195, 199, 199, 200, 200, 203, 203, 214, 214, 216, 216, 222, 222, 224, 224, 228, 228, 238, 238, 250, 250, 712, 712, 713, 713, 714, 714, 715, 715, 715, 715, 716, 716, 747, 747, 748, 748, 750, 750, 752, 752, 752, 752, 761, 761, 810, 810, 810, 810, 811, 811, 811, 811, 812, 812, 812, 812, 1058, 1058, 1058, 1058, 1061, 1061, 1061, 1061, 1062, 1062, 1065, 1065, 1289, 1289, 1290, 1290, 1294, 1294, 1300, 1300, 1311, 1311, 1314, 1314, 1530, 1530, 1540, 1540, 1543, 1543, 1552, 1552, 1571, 1571, 1595, 1595]}, "dispersion_cm-1": {"(ζ, 0, 0)": {"ζ = 0": [0, 0, 0, 24, 30, 34, 35, 38, 40, 40, 48, 50, 52, 55, 56, 58, 59, "…", 1563, 1568, 1568, 1584, 1590], "ζ = 1/4*": [14, 18, 24, 25, 31, 34, 36, 36, 43, 43, 47, 49, 50, 54, 56, "…", 1562, 1570, 1572, 1582, 1588], "ζ = 1/2": [20, 22, 26, 33, 33, 34, 37, 39, 41, 43, 48, 51, 52, 55, 55, "…", 1560, 1574, 1577, 1578, 1585]}, "(0, ζ, 0)": {"ζ = 0": [0, 0, 0, 24, 30, 34, 35, 37, 40, 40, 47, 48, 53, 55, 56, 58, 58, "…", 1562, 1563, 1584, 1590, 1591], "ζ = 1/4*": [16, 17, 24, 24, 28, 34, 38, 39, 40, 41, 44, 44, 51, 55, 56, "…", 1555, 1569, 1578, 1593, 1594], "ζ = 1/2": [24, 24, 29, 29, 32, 32, 42, 42, 44, 44, 49, 49, 51, 51, 55, 55, 57, 57, 61, 61, 62, 62, 70, 70, 80, 80, 85, 85, 88, 88, "…", 1540, 1540, 1543, 1543, 1551, 1551, 1571, 1571, 1595, 1595]}, "(0, 0, ζ)": {"ζ = 0": [0, 0, 0, 24, 30, 34, 35, 37, 40, 40, 47, 48, 52, 55, 56, 58, 58, "…", 1562, 1568, 1577, 1584, 1590], "ζ = 1/4*": [7, 10, 15, 20, 27, 32, 35, 36, 42, 45, 45, 47, 52, 55, 56, "…", 1562, 1569, 1575, 1585, 1589], "ζ = 1/2": [14, 14, 19, 19, 27, 27, 35, 35, 43, 43, 47, 47, 53, 53, 56, 56, 60, 60, 64, 64, 69, 69, 70, 70, 82, 82, 86, 86, 89, 89, "…", 1534, 1534, 1535, 1535, 1562, 1562, 1572, 1572, 1588, 1588]}}, "density_of_states": {"bin_width_cm-1": 100, "percent_of_modes": [21, 24, 11, 0, 0, 0, 0, 15, 7, 0, 7, 0, 4, 4, 0, 7]}, "mean_frequency_cm-1": 534, "mean_frequency_by_element_cm-1": {"Cs": 53, "Th": 120, "N": 936, "O": 476}, "debye_temperature_of_the_mean_frequency_K": 1024, "widest_gap_cm-1": 461, "branch_groups": [{"branches": 38, "range_cm-1": [0, 107], "kinetic_energy_percent": {"O": 50, "Cs": 31, "N": 10}}, {"branches": 4, "range_cm-1": [115, 130], "kinetic_energy_percent": {"O": 81, "N": 16}}, {"branches": 10, "range_cm-1": [137, 156], "kinetic_energy_percent": {"O": 97}}, {"branches": 24, "range_cm-1": [174, 206], "kinetic_energy_percent": {"O": 88}}, {"branches": 14, "range_cm-1": [213, 251], "kinetic_energy_percent": {"O": 77, "Th": 12, "N": 10}}, {"branches": 12, "range_cm-1": [712, 717], "kinetic_energy_percent": {"O": 95}}, {"branches": 10, "range_cm-1": [747, 753], "kinetic_energy_percent": {"O": 92}}, {"branches": 2, "range_cm-1": [761, 762], "kinetic_energy_percent": {"O": 93}}, {"branches": 12, "range_cm-1": [809, 814], "kinetic_energy_percent": {"N": 76, "O": 24}}, {"branches": 12, "range_cm-1": [1057, 1065], "kinetic_energy_percent": {"O": 96}}, {"branches": 12, "range_cm-1": [1281, 1323], "kinetic_energy_percent": {"N": 70, "O": 30}}, {"branches": 6, "range_cm-1": [1527, 1544], "kinetic_energy_percent": {"N": 67, "O": 33}}, {"branches": 6, "range_cm-1": [1551, 1595], "kinetic_energy_percent": {"N": 67, "O": 33}}], "zero_point_energy_meV_per_atom": 99.2, "vibrational_free_energy_meV_per_atom": {"50 K": 98, "100 K": 95, "200 K": 81, "298 K": 60, "600 K": -35, "1000 K": -210}, "vibrational_entropy_J_per_K_mol_atoms": {"50 K": 4.1, "100 K": 9.5, "200 K": 17.6, "298 K": 23.4, "600 K": 36.2, "1000 K": 47.3}, "isochoric_heat_capacity_J_per_K_mol_atoms": {"50 K": 5.6, "100 K": 10.0, "200 K": 13.4, "298 K": 15.8, "600 K": 20.6, "1000 K": 23.0}, "isochoric_specific_heat_at_298_K_J_per_g_K": 0.49, "mean_on_site_force_constant_N_per_m": {"Cs": 26, "Th": 323, "N": 948, "O": 385}, "rms_displacement_along_one_axis_at_298_K_Å": null, "rms_displacement_along_one_axis_at_0_K_Å": null, "rms_displacement_by_axis_at_298_K_Å": null}, "structure": {"cell": {"a": 8.278, "b": 7.236, "c": 15.675, "beta": 120.63}, "sites": [["Cs", "4e", 0.355, 0.2387, 0.3383], ["Th", "2a", 0, 0, 0], ["N", "4e", 0.115, 0.7387, 0.8913], ["N", "4e", 0.2051, 0.7467, 0.1758], ["N", "4e", 0.3353, 0.2444, 0.062], ["O", "4e", 0.0205, 0.6136, 0.3519], ["O", "4e", 0.0309, 0.7303, 0.1147], ["O", "4e", 0.1402, 0.6247, 0.8429], ["O", "4e", 0.1771, 0.7211, 0.9836], ["O", "4e", 0.2263, 0.2309, 0.5956], ["O", "4e", 0.282, 0.6078, 0.6654], ["O", "4e", 0.2955, 0.633, 0.2392], ["O", "4e", 0.3107, 0.0934, 0.0141], ["O", "4e", 0.4536, 0.1449, 0.5725]], "relaxed_in": "r²SCAN", "starting_structure": "a measured one from the Crystallography Open Database"}, "ground_state": {"method": "r²SCAN", "program": "dft", "energy_above_hull_meV_per_atom": 0, "magnetic_order": "none"}, "notes_on_the_results": {"notes": ["No mode is imaginary at the wavevectors that were calculated. Between them the interpolation dips to 4i cm⁻¹ in a few modes, which is probably its own error.", "The zone's boundary is listed only where a wave doubles the cell. The softest mode there has 33% of its kinetic energy on O, 31% on Cs and 27% on Th, and moves the atoms mostly along a.", "The displacements are unsettled and may be far off, and the sums at 50 to 200 K are less sure than the rest, since they rest on the longest waves, which the interpolation makes too soft.", "A mode at Γ or on the zone's boundary is too soft, beside the calculation's noise, to be sure of its frequency or that it's real.", "The dispersion's lines are in the reciprocal axes of the conventional cell, and run from Γ up to the wave that doubles the primitive cell. A point with * is interpolated, which is least sure for the lowest branches, and can make a real mode imaginary. At ζ = 0 the longitudinal modes have their shift for that direction. Here the interpolation may well make the lowest modes too soft. Only the lowest and the highest modes are listed, and … stands for the rest."]}, "run_times": {"this_property": ["r²SCAN single point, 375 runs: from 17 s (54 atoms, 32 k-points) to 3.1 min (108 atoms, 16 k-points) on 16 vCPUs, summing to 5.7 h.", "r²SCAN DFPT permittivity and Born charges with their ground state (54 atoms, 18 k-points, further k-points of its own for the field's response): 29 s on 16 vCPUs (AMD EPYC).", "phonopy, phonon spectrum and thermal properties from given force constants (54 atoms): 57 s on 4 vCPUs (Intel Xeon).", "phonopy, phonon density of states from given force constants (54 atoms): 5 s on 4 vCPUs (Intel Xeon).", "phonopy, phonon dispersion from given force constants (54 atoms): 3 s on 4 vCPUs (Intel Xeon).", "Together these used 91 vCPU-hours."]}}